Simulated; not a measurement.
{"formula": "PtC10N2H10Cl4", "space_group": "C2/m", "property": "Bader charges", "method": {"name": "r²SCAN+rVV10, with Bader's analysis of the density", "program": "our DFT code", "known_error": "In our tests on over 100 crystals, our DFT code's and VASP's mean charges of an element differed by 0.01 e in the median, and by about 0.3 e at most, in perchlorates, where our DFT code's match a calculation with all the electrons."}, "notes": ["Sites are numbered by element in the order of the structure's list, and are given only where an element's atoms differ by 0.05 e or more.", "A Bader charge is not an oxidation state: in a salt it's usually smaller, and in an alloy it also counts how the atoms share the space.", "Our own script averages the atoms' charges, and gives any maximum of the density on a bond between two like atoms of a non-metal or metalloid to those atoms.", "The values leave out spin–orbit coupling.", "The remaining notes are on the crystal's structure and ground state.", "With spin–orbit coupling a gap in r²SCAN+rVV10 is usually too narrow, so it needn't be nearer the real one than the gap without."], "caution": "The crystal's structure or ground state is in some doubt; see the notes after the results.", "values": {"mean_charges_e": {"N": -1.36, "H": 0.21, "Pt": 0.58, "C": 0.22, "Cl": -0.55}, "charges_of_unlike_sites_e": {"H1": 0.52, "H2": 0.12, "H3": 0.16, "C1": 0.03, "C2": 0.04, "C3": 0.49}, "mean_basin_volumes_Å3": {"N": 12.8, "H": 4.8, "Pt": 20.6, "C": 9.6, "Cl": 29.0}}, "structure": {"cell": {"a": 10.11, "b": 11.696, "c": 6.72, "beta": 129.63}, "sites": [["N", "4i", 0.2853, 0, 0.8401], ["H", "4i", 0.2193, 0, 0.6436], ["H", "8j", 0.0542, 0.315, 0.6833], ["H", "8j", 0.208, 0.3236, 0.1532], ["Pt", "2a", 0, 0, 0], ["C", "4i", 0.4557, 0, 0.3607], ["C", "8j", 0.0879, 0.3975, 0.7759], ["C", "8j", 0.1739, 0.3996, 0.0373], ["Cl", "8j", 0.1131, 0.1394, 0.3129]], "relaxed_in": "r²SCAN+rVV10", "starting_structure": "a measured one from the Crystallography Open Database"}, "ground_state": {"method": "r²SCAN+rVV10", "program": "our DFT code", "energy_above_hull_meV_per_atom": 188, "magnetic_order": "none"}, "notes_on_the_results": {"notes": ["The remaining notes are on the crystal's structure and ground state.", "In our tests on crystals of molecules, so narrow a gap in r²SCAN+rVV10 was typically 25 to 40% narrower than HSE06's."]}, "run_times": {"this_property": ["Our DFT code, r²SCAN+rVV10 single point with Bader charges (27 atoms, 144 k-points): 14 s on 16 vCPUs (AMD EPYC)."]}}